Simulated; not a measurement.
{"title": "Electromigration barriers: the Al adatom on CuAl(001)", "crystal": {"formula": "CuAl", "structure": "space group C2/m", "space group": "C2/m (12)", "r²SCAN conventional cell's edges in Å, and its angles": [11.975, 4.066, 6.854, 90.0, 124.883, 90.0]}, "face": "An ideal cut, bare and relaxed, with no search for a reconstruction or segregation. It has Al and Cu outermost. Of this plane's 6 ideal cuts it's the lowest in r²SCAN, at the exact composition. Of the 5 densest lattice planes that were compared, this has the lowest r²SCAN surface energy, as the mean of a cut's two sides. Those cuts are all between whole layers. A face with only part of its top layer wasn't among them, and can be lower.", "method": "Plane-wave PAW DFT, in a periodic slab of 90 atoms, 8.6 Å thick, with its lowest layers held, about 15 Å of vacuum and a dipole correction, at the perfect crystal's lattice at 0 K, with no spin–orbit coupling or zero-point energy. The learned potential PET-MAD proposed the starting structures, and gives none of the values. Structures and vibrations are r²SCAN's, without spin, with 0.25 eV of Gaussian smearing and k-points about 0.18 Å⁻¹ apart. Energies are single points on an interpolated mesh that is twice as fine, extrapolated from 0.15 eV of smearing to none, each with a search for lower electronic and magnetic states at 0.27 Å⁻¹. PBEsol and RPBE take those structures, scaled to their own volumes of the crystal. The smooth cutoff's middle is 450 eV in r²SCAN and 360 eV in the others. The vibrations of form 2 were run separately, in 5 minutes on an H100, and aren't among its listed runs.", "lab_check": "This method missed its lab check. The main method differed from 11 measured barriers of a metal's own adatom, on faces of Al, Cu, Ir, Rh and W, by 22% on average (9 too high), and gave no value for 1 more. Our limit for passing is 20%. Vacancies, formation energies and compounds' faces are unchecked.", "our_tests": "In r²SCAN, on pure metals, larger slabs moved 47 defects' easiest barriers on average by 5% of their mean size (0.29 eV at most, and 8 by over 10%), their formation energies by 10% (0.22 eV, and 22), and 39 activation energies by 4% (0.28 eV, and 7). Denser k-points moved barriers and activation energies by under 1% on average, and δD's prefactor by up to twofold. Compounds' faces weren't tested so. A search can miss a lower form or route. ", "about": "As this defect travels it carries 1 Al atom with it. A migration barrier is the highest saddle of the lowest route found on which the defect advances without end, over the lowest form that has the same atoms, which needn't lie on that route. How much it carries depends on its number too, so the activation energy adds its formation energy, with atoms taken from or given to the bulk. That is an effective energy at 300 °C, with the chemical potentials that the bulk's single defects set at the exact composition. δD is its number per area in equilibrium, with its vibrations' entropy, times its diffusion coefficient and an atom's volume, on a terrace with no steps or thermal expansion. Neither δD nor the activation energy is given where it forms for under 0.15 eV in this slab, since a face with so cheap a defect wouldn't stay as it was cut. Rates are from classical harmonic transition-state theory, with the forms in equilibrium with each other, and are poor for barriers under about 0.15 eV. All methods use r²SCAN's vibrations of all the free atoms, in which any mode under 0.7 THz counts as that, but for a saddle's unstable one. Diffusion is that of a walk on the listed hops. A hop with no prefactor of its own takes that of r²SCAN's limiting one, and a form with no vibrations of its own takes the entropy of r²SCAN's lowest. The walk's count of parallel paths can be threefold off. The temperatures stand for a working chip, an accelerated test and the hottest step in making its wiring, at zero pressure. The current's force isn't calculated here. Lengths are in Å, volumes in Å³, charges in e and moments in μB. Bader charges are rough, and are left out where the program found their basins unstable.", "search": {"about": "The potential tried the extra atom's hops, alone and in exchange with a neighbour. The defect could have at most two further misplaced atoms or empty sites, within about 5 Å, and no deeper than 1.6 Å. It sought no saddle over 7 eV. r²SCAN screened the likely hops by single points, and refined the lowest routes by climbing-image elastic bands.", "on the potential": {"forms": 11, "elastic bands": 76}, "in r²SCAN": {"single points": 19, "relaxations": 3, "elastic bands": 3}}, "supercell": [[10.164, -5.9875, 0.0], [10.164, 5.9875, 0.0], [0.0, 0.0, 24.0]], "top layers of the clean face, in r²SCAN": {"Al": {"mean Bader charge": 1.38}, "Cu": {"mean Bader charge": -1.58}}, "forms, with energies over each method's lowest": [{"form": 1, "energy, eV": {"r²SCAN": 0.0, "PBEsol": 0.0, "RPBE": 0.0}, "in r²SCAN": {"parts": [{"part": "Al adatom", "height over the top": 1.43, "straight beneath": "Cu, 2.7 down", "neighbours": {"Al": "3 at 2.59", "Cu": "1 at 2.62, 1 at 2.75"}}], "structure": {"elements, in order": "Al25Cu15Al26Cu25", "positions": [[12.1968, -4.0785, 6.5], [12.1968, -0.1075, 6.7161], [14.2296, -2.124, 6.9322], [12.1968, -3.5173, 9.502], [12.1968, -0.6177, 9.5529], [6.0984, 1.909, 6.5], [16.2624, -0.1075, 6.7161], [8.1312, 3.8635, 6.9322], [6.0984, 2.4702, 9.502], [16.2624, -0.6177, 9.5529], [10.164, 1.909, 6.5], [10.164, 5.88, 6.7161], [12.1968, 3.8635, 6.9322], [10.164, 2.4702, 9.502], [10.164, 5.3698, 9.5529], [14.2296, 1.909, 6.5], [4.0656, -0.1075, 6.7161], [6.0984, -2.124, 6.9322], [14.2296, 2.4702, 9.502], [4.0656, -0.6177, 9.5529], [8.1312, -4.0785, 6.5], [8.1312, -0.1075, 6.7161], [10.164, -2.124, 6.9322], [8.1312, -3.5173, 9.502], [8.1312, -0.6177, 9.5529], [4.0656, 1.7735, 8.177], [2.0328, 0.1287, 8.2455], [14.2296, -2.0675, 9.5274], [8.1312, 1.7735, 8.177], [6.0984, 0.1287, 8.2455], [8.1312, 3.92, 9.5274], [12.1968, 1.7735, 8.177], [10.164, 0.1287, 8.2455], [12.1968, 3.92, 9.5274], [16.2624, 1.7735, 8.177], [14.2296, 0.1287, 8.2455], [6.0984, -2.0675, 9.5274], [10.164, -4.214, 8.177], [18.2952, 0.1287, 8.2455], [10.164, -2.0675, 9.5274], [14.23, -1.9462, 12.1469], [12.1666, -4.0309, 12.4168], [10.1191, 5.9369, 12.5663], [14.2326, -1.3642, 15.2857], [12.1341, -4.4602, 15.2486], [8.1155, 3.9781, 12.098], [6.1283, 1.9567, 12.4159], [4.0661, -0.0609, 12.5954], [8.1124, 4.7097, 14.8979], [6.1604, 1.529, 15.2463], [12.1908, 3.9826, 12.1078], [10.1642, 2.0051, 12.3567], [8.1755, -0.0511, 12.5663], [12.1855, 4.7445, 14.8898], [10.1688, 1.4858, 15.083], [6.1048, -2.0043, 12.1086], [14.2297, 2.0114, 12.3647], [12.1918, -0.0167, 12.5894], [6.1101, -1.2433, 14.8916], [14.23, 1.442, 15.07], [10.179, -2.0104, 12.0982], [8.1314, -3.9822, 12.3563], [16.268, -0.0158, 12.5889], [10.1829, -1.2769, 14.8976], [8.1269, -4.5029, 15.0817], [4.0638, 2.3441, 16.5289], [4.0653, 1.7548, 10.9142], [2.0322, 0.1048, 10.8751], [12.2457, -2.1213, 13.8998], [4.0654, 2.24, 13.7813], [10.1452, -5.9018, 15.0401], [8.1251, 1.7315, 10.8534], [6.099, 0.1049, 10.8743], [16.2157, -2.1202, 13.8954], [8.1273, 2.3032, 13.9684], [4.0661, 0.1276, 15.1246], [12.1947, 1.7464, 10.8445], [10.1691, 0.1081, 10.87], [10.1566, 3.849, 13.8915], [12.2013, 2.301, 13.969], [8.1502, 0.0861, 15.0404], [16.2645, 1.7466, 10.8443], [14.2295, 0.1189, 10.8764], [4.066, -2.1284, 13.9314], [16.2582, 2.3009, 13.9681], [12.203, 0.092, 15.0664], [10.1707, -4.2561, 10.8522], [18.2908, 0.1087, 10.8691], [8.1389, -2.1387, 13.8929], [10.1682, -3.6838, 13.9712], [16.2572, 0.092, 15.0659]]}}}, {"form": 2, "energy, eV": {"r²SCAN": 0.09, "PBEsol": 0.07, "RPBE": 0.09}, "in r²SCAN": {"parts": [{"part": "Al adatom", "height over the top": 1.47, "straight beneath": "Cu, 2.8 down", "neighbours": {"Cu": "1 at 2.58, 1 at 2.77", "Al": "3 at 2.62"}}], "its vibrations' entropy over form 1's, in k": 1.1, "its share of these defects at 300 °C": 0.33}}, {"form": 3, "energy, eV": {"r²SCAN": 0.72, "PBEsol": 0.72, "RPBE": 0.67}, "in r²SCAN": {"parts": [{"part": "Al adatom", "height over the top": 2.04, "straight beneath": "Cu, 6.2 down", "neighbours": {"Al": "2 at 2.55", "Cu": "2 at 2.74"}}]}}], "hops, with energies likewise": [{"hop": 1, "from form": 2, "to form": 1, "moves": ["Al goes 2.53 Å"], "saddle, eV": {"r²SCAN": 0.47, "PBEsol": 0.46, "RPBE": 0.42}, "r²SCAN Vineyard prefactor from form 1, THz": 3.8}, {"hop": 2, "from form": 2, "to form": 3, "moves": ["Al goes 3.02 Å"], "saddle, eV": {"r²SCAN": 0.93, "PBEsol": 0.89, "RPBE": 0.88}, "r²SCAN Vineyard prefactor from form 1, THz": 8.2}, {"hop": 3, "from form": 3, "to form": 1, "moves": ["Al goes 3.15 Å"], "saddle, eV": {"r²SCAN": 0.95, "PBEsol": 0.92, "RPBE": 0.89}, "r²SCAN Vineyard prefactor from form 1, THz": 10.0}], "directions": {"along [0-10]": {"the hops in one period of r²SCAN's route, each in some orientation and sense": [1, 1], "limiting hop": {"r²SCAN": 1, "PBEsol": 1, "RPBE": 1}, "migration barrier, eV": {"r²SCAN": 0.47, "PBEsol": 0.46, "RPBE": 0.42, "spread": "0.06 eV, or 13% of their mean size"}, "activation energy, with its formation, eV": {"r²SCAN": 0.91, "PBEsol": 0.87, "RPBE": 0.71, "spread": "0.20 eV, or 25% of their mean size"}, "rates": {"r²SCAN unstable mode, i THz": 2.3, "r²SCAN Vineyard prefactor from form 1, in the fixed cell, THz": 3.8, "log10 of the passages over one such saddle each way, per second, over the number of defects in the lowest form": {"100 °C": {"r²SCAN": 6.2, "PBEsol": 6.4, "RPBE": 7.0, "spread": 0.8}, "300 °C": {"r²SCAN": 8.4, "PBEsol": 8.5, "RPBE": 8.9, "spread": 0.5}, "400 °C": {"r²SCAN": 9.0, "PBEsol": 9.1, "RPBE": 9.5, "spread": 0.5}}}, "log10 of the defect's own diffusion coefficient at 300 °C, in cm²/s": {"r²SCAN": -6.8, "PBEsol": -6.8, "RPBE": -6.3}, "log10 of δD, in cm³/s": {"100 °C": {"r²SCAN": -22.4, "PBEsol": -21.8, "RPBE": -19.7, "spread": 2.7}, "300 °C": {"r²SCAN": -18.1, "PBEsol": -17.7, "RPBE": -16.3, "spread": 1.8}, "400 °C": {"r²SCAN": -16.9, "PBEsol": -16.6, "RPBE": -15.4, "spread": 1.5}}, "limiting saddle, in r²SCAN": {"moving atoms": [{"element": "Al", "off the straight line": 0.15, "neighbours": {"Al": "2 at 2.50", "Cu": "1 at 2.99, 1 at 3.01"}}], "structure": {"elements, in order": "Al25Cu15Al26Cu25", "positions": [[12.1968, -4.0785, 6.5], [12.1968, -0.1075, 6.7161], [14.2296, -2.124, 6.9322], [12.1968, -3.5173, 9.502], [12.1968, -0.6177, 9.5529], [6.0984, 1.909, 6.5], [16.2624, -0.1075, 6.7161], [8.1312, 3.8635, 6.9322], [6.0984, 2.4702, 9.502], [16.2624, -0.6177, 9.5529], [10.164, 1.909, 6.5], [10.164, 5.88, 6.7161], [12.1968, 3.8635, 6.9322], [10.164, 2.4702, 9.502], [10.164, 5.3698, 9.5529], [14.2296, 1.909, 6.5], [4.0656, -0.1075, 6.7161], [6.0984, -2.124, 6.9322], [14.2296, 2.4702, 9.502], [4.0656, -0.6177, 9.5529], [8.1312, -4.0785, 6.5], [8.1312, -0.1075, 6.7161], [10.164, -2.124, 6.9322], [8.1312, -3.5173, 9.502], [8.1312, -0.6177, 9.5529], [4.0656, 1.7735, 8.177], [2.0328, 0.1287, 8.2455], [14.2296, -2.0675, 9.5274], [8.1312, 1.7735, 8.177], [6.0984, 0.1287, 8.2455], [8.1312, 3.92, 9.5274], [12.1968, 1.7735, 8.177], [10.164, 0.1287, 8.2455], [12.1968, 3.92, 9.5274], [16.2624, 1.7735, 8.177], [14.2296, 0.1287, 8.2455], [6.0984, -2.0675, 9.5274], [10.164, -4.214, 8.177], [18.2952, 0.1287, 8.2455], [10.164, -2.0675, 9.5274], [14.226, -1.9897, 12.1717], [12.2098, -4.0278, 12.4396], [10.1229, 5.9225, 12.5502], [14.3423, -1.2465, 15.1633], [12.0762, -4.5723, 15.2757], [8.1111, 3.9725, 12.0947], [6.0805, 1.9913, 12.3879], [4.0854, -0.0384, 12.5935], [8.1093, 4.6885, 14.9075], [6.0935, 1.4997, 15.1262], [12.1976, 3.9811, 12.1167], [10.1617, 1.9966, 12.353], [8.1363, -0.0338, 12.5921], [12.1783, 4.6952, 14.9161], [10.1668, 1.4682, 15.0827], [6.1016, -1.9979, 12.0942], [14.2328, 2.0076, 12.3499], [12.2071, -0.029, 12.6141], [6.0991, -1.2653, 14.9001], [14.2524, 1.4814, 15.0661], [10.1929, -1.9974, 12.1236], [8.1333, -3.982, 12.3489], [16.2691, -0.024, 12.5644], [10.1774, -1.3042, 14.9428], [8.152, -4.4823, 15.0835], [3.0219, 3.1418, 16.7048], [4.0564, 1.7453, 10.8685], [2.0343, 0.1079, 10.8903], [12.2332, -2.1304, 13.9367], [4.0458, 2.2975, 14.0268], [10.1134, -5.9505, 15.0219], [8.1231, 1.7257, 10.8506], [6.0932, 0.1118, 10.8757], [16.2542, -2.1135, 13.8727], [8.1186, 2.284, 13.9639], [4.0537, 0.0824, 15.0725], [12.1966, 1.7328, 10.8503], [10.1688, 0.1028, 10.8773], [10.1521, 3.8291, 13.8825], [12.1996, 2.2801, 13.9721], [8.1346, 0.0863, 15.0808], [16.2667, 1.7401, 10.8374], [14.2276, 0.0972, 10.8878], [4.0615, -2.1415, 13.906], [16.2752, 2.3134, 13.9301], [12.2122, 0.0775, 15.1092], [10.1772, -4.2441, 10.8647], [18.2945, 0.1075, 10.8604], [8.147, -2.1328, 13.9014], [10.167, -3.721, 13.9186], [16.3117, 0.14, 15.0328]]}}}, "across [0-10]": {"the hops in one period of r²SCAN's route, each in some orientation and sense": [3, 1, 2], "limiting hop": {"r²SCAN": 3, "PBEsol": 3, "RPBE": 3}, "migration barrier, eV": {"r²SCAN": 0.95, "PBEsol": 0.92, "RPBE": 0.89, "spread": "0.07 eV, or 7% of their mean size"}, "activation energy, with its formation, eV": {"r²SCAN": 1.39, "PBEsol": 1.33, "RPBE": 1.18, "spread": "0.21 eV, or 16% of their mean size"}, "rates": {"r²SCAN unstable mode, i THz": 1.6, "r²SCAN Vineyard prefactor from form 1, in the fixed cell, THz": 10.0, "log10 of the passages over one such saddle each way, per second, over the number of defects in the lowest form": {"100 °C": {"r²SCAN": 0.2, "PBEsol": 0.6, "RPBE": 1.0, "spread": 0.8}, "300 °C": {"r²SCAN": 4.6, "PBEsol": 5.0, "RPBE": 5.2, "spread": 0.6}, "400 °C": {"r²SCAN": 5.9, "PBEsol": 6.2, "RPBE": 6.4, "spread": 0.5}}}, "log10 of the defect's own diffusion coefficient at 300 °C, in cm²/s": {"r²SCAN": -9.9, "PBEsol": -9.7, "RPBE": -9.4}, "log10 of δD, in cm³/s": {"100 °C": {"r²SCAN": -27.7, "PBEsol": -26.8, "RPBE": -25.0, "spread": 2.7}, "300 °C": {"r²SCAN": -21.2, "PBEsol": -20.6, "RPBE": -19.4, "spread": 1.8}, "400 °C": {"r²SCAN": -19.4, "PBEsol": -18.9, "RPBE": -17.9, "spread": 1.5}}, "limiting saddle, in r²SCAN": {"moving atoms": [{"element": "Al", "off the straight line": 0.63, "neighbours": {"Cu": "1 at 2.39", "Al": "1 at 2.61, 1 at 3.35"}, "Bader charge": 0.46}], "structure": {"elements, in order": "Al25Cu15Al26Cu25", "positions": [[12.1968, -4.0785, 6.5], [12.1968, -0.1075, 6.7161], [14.2296, -2.124, 6.9322], [12.1968, -3.5173, 9.502], [12.1968, -0.6177, 9.5529], [6.0984, 1.909, 6.5], [16.2624, -0.1075, 6.7161], [8.1312, 3.8635, 6.9322], [6.0984, 2.4702, 9.502], [16.2624, -0.6177, 9.5529], [10.164, 1.909, 6.5], [10.164, 5.88, 6.7161], [12.1968, 3.8635, 6.9322], [10.164, 2.4702, 9.502], [10.164, 5.3698, 9.5529], [14.2296, 1.909, 6.5], [4.0656, -0.1075, 6.7161], [6.0984, -2.124, 6.9322], [14.2296, 2.4702, 9.502], [4.0656, -0.6177, 9.5529], [8.1312, -4.0785, 6.5], [8.1312, -0.1075, 6.7161], [10.164, -2.124, 6.9322], [8.1312, -3.5173, 9.502], [8.1312, -0.6177, 9.5529], [4.0656, 1.7735, 8.177], [2.0328, 0.1287, 8.2455], [14.2296, -2.0675, 9.5274], [8.1312, 1.7735, 8.177], [6.0984, 0.1287, 8.2455], [8.1312, 3.92, 9.5274], [12.1968, 1.7735, 8.177], [10.164, 0.1287, 8.2455], [12.1968, 3.92, 9.5274], [16.2624, 1.7735, 8.177], [14.2296, 0.1287, 8.2455], [6.0984, -2.0675, 9.5274], [10.164, -4.214, 8.177], [18.2952, 0.1287, 8.2455], [10.164, -2.0675, 9.5274], [14.2189, -1.9915, 12.1379], [12.2006, -3.9861, 12.3579], [10.1746, 5.9492, 12.5966], [14.214, -1.2146, 14.9666], [12.1993, -4.5078, 15.0871], [8.1407, 3.9782, 12.1182], [6.0962, 2.0137, 12.3779], [4.0663, -0.0149, 12.5898], [8.1288, 4.7258, 14.9155], [6.1032, 1.4851, 15.1003], [12.2106, 3.9753, 12.119], [10.1671, 1.9931, 12.3851], [8.1207, -0.0316, 12.5804], [12.2092, 4.7019, 14.9403], [10.1703, 1.4855, 15.1335], [6.0844, -2.0006, 12.0807], [14.2353, 1.9542, 12.4173], [12.1532, -0.0337, 12.602], [6.1037, -1.2731, 14.8946], [14.3413, 1.6945, 15.2794], [10.1614, -2.0137, 12.0859], [8.1441, -3.9869, 12.3445], [16.2889, -0.0411, 12.5868], [10.1504, -1.2745, 14.8801], [8.1387, -4.4905, 15.0757], [2.7329, 6.8184, 17.2752], [4.0666, 1.7446, 10.8534], [2.0356, 0.1011, 10.8799], [12.2022, -2.1332, 13.8853], [4.0658, 2.3114, 13.9939], [10.1698, -5.8949, 15.0775], [8.1324, 1.7415, 10.8576], [6.0974, 0.1206, 10.8752], [16.2464, -2.1226, 13.9319], [8.1354, 2.3028, 13.9863], [4.0715, 0.0967, 15.0749], [12.2017, 1.7337, 10.864], [10.1625, 0.1101, 10.8777], [10.1776, 3.8438, 13.9303], [12.2274, 2.2763, 13.9792], [8.1344, 0.0915, 15.06], [16.2577, 1.7305, 10.856], [14.2264, 0.1025, 10.8852], [4.0704, -2.1147, 13.8744], [16.2878, 2.2949, 13.9027], [12.1623, 0.0708, 15.13], [10.1658, -4.2656, 10.8426], [18.2978, 0.0947, 10.8782], [8.1295, -2.1359, 13.881], [10.1746, -3.6924, 13.9587], [16.2632, 0.1191, 15.0707]]}}}}, "for reference, copper's adatom on (111), calculated alike": {"migration barrier, eV": {"r²SCAN": 0.05, "PBEsol": 0.05, "RPBE": 0.05}, "activation energy, with its formation, eV": {"r²SCAN": 0.94, "PBEsol": 0.99, "RPBE": 0.75}}, "run_times": ["r²SCAN relaxation of the crystal, and its stresses in each functional, in the DFT code (10 atoms): 344 s on 16 vCPUs (AMD EPYC).", "r²SCAN relaxation of the clean face in the DFT code (18 atoms): 17 s on 16 vCPUs (AMD EPYC).", "r²SCAN relaxation (90 atoms): 50 s on 16 vCPUs (AMD EPYC).", "r²SCAN single point, with a search for lower electronic states, in the DFT code (90 atoms): 356 s on 16 vCPUs (AMD EPYC).", "PBEsol single point, with a search for lower electronic states, in the DFT code (90 atoms): 162 s on 16 vCPUs (AMD EPYC).", "RPBE single point, with a search for lower electronic states, in the DFT code (90 atoms): 139 s on 16 vCPUs (AMD EPYC).", "r²SCAN vibrations in the DFT code, 5 runs (90 to 91 atoms): 70 to 503 s each on one H200.", "search for forms and paths on a learned potential (91 atoms): 399 s on 16 vCPUs (Intel Xeon).", "r²SCAN single points on proposed structures in the DFT code, 4 runs (91 atoms): 39 to 349 s each on 16 vCPUs (AMD EPYC, Intel Xeon).", "r²SCAN relaxation, 3 runs (91 atoms): 11 to 14 s each on one H200.", "r²SCAN climbing-image elastic band in the DFT code, 3 runs (91 atoms): 33 to 45 s each on one H200.", "r²SCAN single point, with a search for lower electronic states, in the DFT code, 5 runs (91 atoms): 21 to 31 s each on one H200.", "PBEsol single point, with a search for lower electronic states, in the DFT code, 6 runs (91 atoms): 12 to 20 s each on one H200.", "RPBE single point, with a search for lower electronic states, in the DFT code, 6 runs (91 atoms): 14 to 20 s each on one H200.", "r²SCAN single point, with a search for lower electronic states, in the DFT code (91 atoms): 26 s on one H100."]}